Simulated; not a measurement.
{"formula": "HoPt3", "space_group": "Pm-3m", "property": "relaxed structure and ground state", "method": {"name": "rev-vdW-DF2", "program": "VASP 6.6.1", "in_general": "The crystal is relaxed with density functional theory in VASP, a plane-wave PAW code, using rev-vdW-DF2, a nonlocal van der Waals functional, with spin. DFT starts from a learned potential's guess (PET-MAD or PET-OMat) where that lies near the starting structure, and from the starting structure too where the guess goes far. A few collinear magnetic orders are tried wherever a moment survives, and the relaxation keeps the starting symmetry unless such an order lowers it. All this is at 0 K, for perfectly ordered crystals, without zero-point energy, spin–orbit coupling or a Hubbard U. VASP gives the energies, forces and stresses, and our own optimiser moves the atoms and the cell, with the stress corrected for the finite cutoff.", "caveats": ["Holding 4f in the core can leave false steps in formation energy against La and Lu, which keep it in the valence. We haven't measured them in rev-vdW-DF2. A frozen 4f shell overstates the lanthanides' contraction. In our r²SCAN tests against measured cells, insulators' volumes were typically 2% too large with Pr or Nd and 1 to 2% too small with Dy to Tm, against 0.5% too large with Y, La or Lu.", "Our PAW files hold the 4f electrons of Ho in the core, as those of a trivalent ion, so its 4f moments and levels are left out unless a method treats that shell by name."]}, "notes": ["Ho is calculated as trivalent, with its 4f electrons held in the core, so their moment and levels are left out.", "Holding 4f in the core can leave false steps in formation energy against La and Lu, which keep it in the valence. We haven't measured them in rev-vdW-DF2. A frozen 4f shell overstates the lanthanides' contraction. In our r²SCAN tests against measured cells, insulators' volumes were typically 2% too large with Pr or Nd and 1 to 2% too small with Dy to Tm, against 0.5% too large with Y, La or Lu."], "values": {"volume_Å3_per_atom": 17.0, "density_g_per_cm3": 18.32, "formation_energy_eV_per_atom": -1.077, "band_gap_eV": 0.0, "magnetic_order_without_4f_moments": "none"}, "structure": {"cell": {"a": 4.082}, "sites": [["Ho", "1a", 0, 0, 0], ["Pt", "3c", 0, 0.5, 0.5]], "relaxed_in": "rev-vdW-DF2", "starting_structure": "a measured one from the Crystallography Open Database", "before_relaxation": {"space_group": "Pm-3m", "cell": {"a": 4.058}, "sites": [["Ho", "1a", 0, 0, 0], ["Pt", "3c", 0, 0.5, 0.5]]}}, "measured": ["Measured at an unlisted temperature: a = 4.058 Å (Moriarty et al., Acta Crystallographica 19, 285, 1965; COD 2310228). The relaxed volume is 1.8% larger."], "notes_on_the_results": {"notes": ["Relaxed HoPt₃: space group Pm-3m, 4 atoms in the primitive cell, 17.00 Å³ per atom, 18.32 g/cm³", "Neighbours: Ho has 12 Pt at 2.89 Å [cuboctahedron]. Pt has 4 Ho at 2.89 Å and 8 Pt at 2.89 Å [cuboctahedron].", "Formation energy: −1.077 eV per atom, from hcp Ho (space group P6_3/mmc) and fcc Pt (space group Fm-3m).", "Magnetism: no moments. No lower state came from starting with parallel spins. Ho's 4f moment is left out, since its 4f electrons are held in the core.", "Band gap (rev-vdW-DF2): none, so it is a metal. The density of states at the Fermi level, averaged over about 0.1 eV, is 0.77 per eV per atom."]}, "run_times": {"this_calculation": ["VASP, rev-vdW-DF2 single point, 3 runs (4 atoms, light settings): from 13 s (500 k-points) to 28 s (500 k-points, spin-polarised) on 16 vCPUs, summing to 58 s.", "The learned potential PET-OMat, finite-difference Hessian to precondition DFT's relaxation, 2 runs (4 atoms): 7 to 9 s each on 4 vCPUs (AMD EPYC).", "VASP, rev-vdW-DF2 relaxation, 2 runs (4 atoms, 3 steps): 44 s (250 k-points) and 86 s (1,458 k-points) on 16 vCPUs.", "VASP, rev-vdW-DF2 single point with band energies (4 atoms, 686 k-points, bands at 78 k-points): 27 s on 16 vCPUs (Intel Xeon).", "Together these used 58 vCPU-minutes."]}}